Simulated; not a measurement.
{"formula": "SrSiAs2", "space_group": "I-42d", "property": "dielectric response", "method": {"name": "r²SCAN perturbation theory for the field, and r²SCAN+rVV10 finite displacements for the vibrations, at 0 K", "program": "dft", "known_error": "In our tests against measurements, in r²SCAN, electronic permittivities of main-group and closed-shell compounds were typically 4% too high (65 crystals), and static ones under 20 were 4% off (85, mostly measured at room temperature)."}, "notes": ["In our tests on crystals that have gaps under 1.5 eV and no Pb or Bi, the electronic permittivity was up to 40% off.", "The indices and the reflectance, at normal incidence, hold well below the gap and above the vibrations, and the polarisability is by Clausius and Mossotti's relation. A single permittivity is a mean over directions, and the single index and the reflectance follow from the mean electronic permittivity. The principal indices are listed lowest first, and the birefringence is their spread.", "Tensors have x along a and y in the plane of a and b, and a Born tensor is that of the atom at its site's listed position, with a row for each direction of the field.", "The listed frequencies are harmonic, at Γ and transverse, with each degenerate set given once. Stability away from Γ wasn't calculated.", "The static permittivity is for a cell that keeps its shape, so it leaves out any part from a piezoelectric strain."], "caution": "Some of these results are doubtful; see the notes after them.", "structure": {"cell": {"a": 7.091, "c": 7.968}, "sites": [["Sr", "4a", 0, 0, 0], ["Si", "4b", 0, 0, 0.5], ["As", "8d", 0.3356, 0.25, 0.125]], "relaxed_in": "r²SCAN+rVV10", "starting_structure": "a calculated one from the Alexandria database"}, "values": {"static_permittivity": 16.6, "electronic_permittivity": 9.52, "ionic_permittivity": 7.05, "refractive_index": 3.09, "principal_refractive_indices": [2.923, 3.164, 3.164], "birefringence": 0.241, "reflectance_below_the_gap": 0.261, "electronic_polarisability_Å3_per_formula_unit": 17.7, "static_permittivity_tensor": [[15.2, 0, 0], [0, 15.2, 0], [0, 0, 19.3]], "electronic_permittivity_tensor": [[10.0, 0, 0], [0, 10.0, 0], [0, 0, 8.55]], "born_charges_e": [{"site": "Sr", "mean": 2.5, "tensor": [[2.6, -0.03, 0], [0.03, 2.6, 0], [0, 0, 2.3]]}, {"site": "Si", "mean": 2.28, "tensor": [[2.73, -0.85, 0], [0.85, 2.73, 0], [0, 0, 1.4]]}, {"site": "As", "mean": -2.39, "tensor": [[-2.76, 0, 0], [0, -2.57, -0.26], [0, -0.01, -1.85]]}], "infrared_active_frequencies_cm-1": [68, 77, 113, 130, 138, 172, 328, 396, 407], "permittivity_that_each_adds": [3.05, 0.27, 0.12, 1.6, 0.39, 0.67, 0.13, 0.32, 0.5], "other_optical_frequencies_cm-1": [74, 88, 183, 203, 232, 338], "highest_polar_longitudinal_frequency_cm-1": 429}, "ground_state": {"method": "r²SCAN+rVV10", "program": "dft", "energy_above_hull_meV_per_atom": 26, "magnetic_order": "none"}, "notes_on_the_results": {"notes": ["The least direct gap is only 1.25 eV in r²SCAN+rVV10, whose gaps are usually too narrow, so the electronic permittivity and the figures that grow with it may be too large. In our tests r²SCAN's ε∞ was 7% above measurement in GaAs, but 29% in Cu₂O, whose band edge has d states.", "Of the 7.05 that the ions add to the mean permittivity, 3.05 comes from the vibration at 68 cm⁻¹ (kinetic energy 66% Sr and 28% As), 1.60 from that at 130 cm⁻¹ (73% Sr and 26% As) and 0.67 from that at 172 cm⁻¹ (63% As, 25% Sr and 12% Si). The polar vibrations' mean frequency, weighted by what each adds and taken over inverse squares, is 91 cm⁻¹.", "The lowest optical vibration's kinetic energy is 66% Sr and 28% As, and the highest one's 85% Si and 15% As.", "The remaining notes are on the crystal's structure and ground state.", "At its size, the gap in r²SCAN+rVV10 is typically 20 to 40% too narrow, by our tests, and can be under half the real one."]}, "run_times": {"this_property": ["r²SCAN+rVV10 finite-difference Γ-point phonons with their ground state (8 atoms, 5×5×5 k-mesh): 36 s on 16 vCPUs (AMD EPYC).", "r²SCAN DFPT permittivity and Born charges with their ground state (8 atoms, 5×5×5 k-mesh, further k-points of its own for the field's response): 21 s on 16 vCPUs (AMD EPYC).", "Together these used 15 vCPU-minutes."]}}